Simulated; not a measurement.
{"formula": "LiTaO3", "space_group": "R-3c", "property": "band gap", "method": {"name": "HSE06, without phonons or spin–orbit coupling, but for the values that name the coupling", "program": "dft"}, "notes": ["The change that spin–orbit coupling makes to the gap is from HSE06 made self-consistent with it.", "Coordinates of k are in the reciprocal axes of the conventional cell."], "structure": {"cell": {"a": 5.181, "c": 13.685}, "sites": [["Li", "6a", 0, 0, 0.25], ["Ta", "6b", 0, 0, 0], ["O", "18e", 0.379, 0, 0.25]], "relaxed_in": "r²SCAN", "starting_structure": "a calculated one from the Open Quantum Materials Database"}, "values": {"band_gap_eV": 4.82, "gap_type": "indirect", "valence_top_at": "Γ", "conduction_bottom_at": "zone-boundary point k = (0, 0.5, 1)", "least_direct_gap_eV": 4.87, "least_direct_gap_at": "Γ", "band_gap_with_spin_orbit_eV": 4.73, "gap_type_with_spin_orbit": "direct, or nearly so", "least_direct_gap_with_spin_orbit_eV": 4.73}, "measured": ["Measured on LiTaO3 (R3c): band gap 4.5 eV (UV absorption edge).", "Measured on LiTaO3 (R3c): band gap 4.7 eV.", "Measured on LiTaO3 (R3c): band gap 4.53 eV (powder, diffuse reflectance).", "Measured on LiTaO3 (R3c): smallest direct gap 4.9 eV (298 K)."], "ground_state": {"method": "r²SCAN", "program": "dft", "energy_above_hull_meV_per_atom": 17, "band_gap_eV": 3.78, "band_gap_with_spin_orbit_eV": 3.69, "magnetic_order": "none"}, "notes_on_the_results": {"notes": ["The remaining notes are on the crystal's structure and ground state.", "The crystal lies 17 meV per atom above another structure of this formula, a measured one (COD 2101846) in space group R3c."], "on_the_method": {"known_error": "In our tests on 35 oxides of early transition metals to which it gave over 4 eV, HSE06's gap was always wider than the measured one, mostly an edge of absorption, by 1.0 eV on average."}}, "run_times": {"this_property": ["HSE06 single point with band energies, 2 runs (10 atoms, bands at 2 k-points): 9 s (4×4×4 k-mesh) and 9 s (50 k-points) on 16 vCPUs (AMD EPYC).", "HSE06+SOC single point with band energies (10 atoms, 50 k-points, bands at 2 k-points): 41 s on 16 vCPUs (AMD EPYC).", "Together these used 16 vCPU-minutes."]}}